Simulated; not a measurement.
{"formula": "NiSiTe", "space_group": "Pca2_1", "property": "electric field gradients and quadrupole couplings", "method": {"name": "r²SCAN", "program": "our DFT code", "known_error": "In our tests on 74 crystals, 83 quadrupole couplings of various elements lay typically 10% from the measured ones, and within 25% four times in five, though small ones can be far off."}, "notes": ["The gradients are for atoms at rest. Vzz is the tensor's principal value of largest size. A coupling is the size of eQVzz/h, for the isotope's tabulated quadrupole moment Q (Stone, IAEA, INDC(NDS)-0833, 2021).", "Spin–orbit coupling is left out, which can move the gradients at and beside Te. In our tests it moved some heavy elements' by next to nothing, and Bi's in Bi₂Se₃ by over half.", "The gradient at Ni is less sure than the known error says. In our repeats of gradients over 0.3 × 10²¹ V/m² that passed our other checks, our DFT code's and VASP's sizes differed by over a quarter at 17 of 48 sites of Ni and 12 of 44 of Ir, against 4% of all others."], "caution": "Some of these results are doubtful; see the notes after them.", "values": {"sites": {"Ni": {"Vzz_1e21_V_per_m2": -2.35, "asymmetry": 0.75, "Vzz_axis": "at 57° to its shortest bond (to Si)", "isotope": "61Ni", "quadrupole_coupling_size_MHz": 9.21, "highest_NQR_line_MHz": 5.02}, "Si": {"Vzz_1e21_V_per_m2": 4.11, "asymmetry": 0.24}, "Te": {"Vzz_1e21_V_per_m2": -3.07, "asymmetry": 0.73}}}, "structure": {"cell": {"a": 5.945, "b": 6, "c": 5.943}, "sites": [["Ni", "4a", 0.018, 0.2263, 0], ["Si", "4a", 0.1302, 0.1108, 0.364], ["Te", "4a", 0.1222, 0.6376, 0.1175]], "relaxed_in": "r²SCAN", "starting_structure": "a guess, made by putting other elements into a known structure and scaling its cell"}, "ground_state": {"method": "r²SCAN", "program": "our DFT code", "energy_above_hull_meV_per_atom": 220, "magnetic_order": "none"}, "notes_on_the_results": {"notes": ["By Löwdin's projections, Ni's d orbitals hold 8.83 electrons, and dxy + dx²−y² − (dxz + dyz)/2 − dz² is −0.09, with z along the axis of Vzz. These counts move charge from anions to cations, so they compare only between sites with like neighbours, and to about 0.03 electron. A positive imbalance makes Vzz more positive, but uneven p orbitals, which aren't counted, often outweigh it.", "At Si and Te, a coarser mesh of k-points may change the gradient by up to a quarter, or by 0.04 × 10²¹ V/m² where it is small.", "The remaining notes are on the crystal's structure and ground state.", "Another structure of this formula, one built by analogy with a form of PtSiTe, in space group Pbca, lies 84 meV per atom below the crystal."]}, "run_times": {"this_property": ["Our DFT code, r²SCAN single point with electric field gradients, 2 runs (12 atoms): 16 s (432 k-points) and 24 s (896 k-points) on 16 vCPUs (AMD EPYC).", "Our DFT code, r²SCAN single point (12 atoms, 432 k-points): 22 s on 16 vCPUs (AMD EPYC).", "Together these used 17 vCPU-minutes."]}}